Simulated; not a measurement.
{"formula": "BaTeF6", "space_group": "Fdd2", "property": "refractive index and optical absorption", "method": {"name": "r²SCAN by independent particles, moved to HSE06's gap, without excitons, local fields, phonons or spin–orbit coupling", "program": "dft", "known_error": "In our tests on 54 crystals with direct gaps over 1.2 eV, it missed the refractive index measured below the gap by 3% on average, while Abbe numbers were about a quarter too high, and absorption near the edge was often only half the measured."}, "notes": ["If p, d or f levels of Te form a band edge, spin–orbit coupling mixes them, which can brighten a weak or forbidden transition, though not one that parity forbids.", "The onsets rest on HSE06's gap, which is too narrow in such halides, and leave out excitons, which lower a real edge and so take back part of that error. In our tests on five, that gap lay from 1.5 eV under the measured edge of absorption to 0.3 above it.", "Coordinates of k are in the reciprocal axes of the conventional cell.", "The remaining notes are on the crystal's structure and ground state.", "The gap of a halide in r²SCAN is typically 25 to 35% too narrow, by our tests.", "With spin–orbit coupling a gap in r²SCAN is usually too narrow, so it needn't be nearer the real one than the gap without."], "caution": "Some of these results are doubtful; see the notes after them.", "structure": {"cell": {"a": 15.105, "b": 15.254, "c": 8.956}, "sites": [["Ba", "16b", 0.0766, 0.116, 0], ["Te", "16b", 0.1061, 0.1433, 0.5613], ["F", "16b", 0.0053, 0.1584, 0.7067], ["F", "16b", 0.0186, 0.3932, 0.7512], ["F", "16b", 0.0848, 0.2657, 0.4949], ["F", "16b", 0.0831, 0.4482, 0.4594], ["F", "16b", 0.0901, 0.4572, 0.9697], ["F", "16b", 0.1096, 0.2992, 0.9553]], "relaxed_in": "r²SCAN", "starting_structure": "a measured one from the Crystallography Open Database"}, "values": {"refractive_index_at_long_wavelengths": 1.59, "electronic_permittivity": 2.53, "refractive_index_at_589_nm": 1.61, "refractive_index_at_589_nm_by_polarisation": {"along a": 1.61, "along b": 1.62, "along c": 1.59}, "birefringence_at_long_wavelengths": 0.027, "birefringence_at_589_nm": 0.029, "abbe_number": 55, "onset_of_direct_absorption_at_1_per_μm_eV": 7.15, "onset_above_band_gap_eV": 0.03, "onset_of_direct_absorption_at_10_per_μm_eV": 7.24, "direct_absorption_at_589_nm_per_μm": 0, "efficiency_of_an_ideal_solar_cell_0.5_μm_thick_by_direct_absorption_percent": 0.0}, "ground_state": {"method": "r²SCAN", "program": "dft", "energy_above_hull_meV_per_atom": 0, "magnetic_order": "none"}, "notes_on_the_results": {"notes": ["Every transition is moved up by 1.04 eV, which makes the least direct gap 7.15 eV, as in HSE06. The band gap in HSE06 is 7.11 eV, and without phonons nothing is absorbed between the two.", "The transition across r²SCAN's least direct gap, at a point near k = (0, 0.43, 0), is weak: its Kane energy 2|p|²/m is 0.12 eV, as a mean over polarisations (0.00 along a, 0.13 along b and 0.24 along c). The first transition at that point whose mean Kane energy is 1 eV or more lies 0.47 eV higher. But absorption is strong just above that gap, so the transition across the least direct gap doesn't describe the edge.", "The polarisations' onsets lie close together: their spread, from where one reaches 1 per μm to where all do, is 0.01 eV.", "Up to 14 eV, the mean ε₂, smoothed, has peaks of 3.8 at 8.0 eV, 3.0 at 10.9 eV, 2.2 at 12.9 eV and 2.3 at 13.4 eV.", "Spin–orbit coupling, which is left out, narrows the least direct gap by 0.24 eV, and may move the onsets by as much.", "The remaining notes are on the crystal's structure and ground state.", "The ground state's band edges weren't searched for again with spin–orbit coupling, so its gap with that may be too wide."]}, "run_times": {"this_property": ["HSE06 single point with band energies (32 atoms, 3×3×3 k-mesh, bands at 4 k-points): 95 s on 16 vCPUs (AMD EPYC).", "r²SCAN single point with independent-particle optics, 2 runs (32 atoms, 32 k-points): 72 s (1 k-point for the optics, 91 empty bands) and 39 min (133 empty bands) on 4 vCPUs (AMD EPYC).", "Together these used 3.1 vCPU-hours."]}}